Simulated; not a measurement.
{"formula": "CaMg2Ag", "space_group": "Cmcm", "property": "surface energy and work function", "of": {"face": "(0 1 0)", "termination": "Ca, with 2 Mg at 1.01 Å beneath it as cut"}, "method": {"name": "r²SCAN on a slab", "program": "dft", "known_error": "In our r²SCAN tests, work functions were 0.2 eV too low on average and up to 0.7 (37 faces of 16 crystals), and five elements' mean surface energies within 21% of measurement; compounds' are untested."}, "notes": ["The surface stress is rough: in our test on one face of a metal, it went from 0.8 to 1.9 N/m with the mesh and the thickness.", "The cut breaks 21.7 Ca–Mg (3.54 Å), 5.4 Ca–Ag (3.08 Å) and 5.4 Mg–Mg (3.38 Å) bonds per nm², for the two new faces together.", "The slab is bare and stoichiometric. A learned potential (PET-OMat) chose its cut and starting positions, from which r²SCAN relaxed it. A reconstruction may have been missed, and no other thickness was tried."], "values": {"surface_energy_J_per_m2": 0.66, "work_function_eV": 2.81, "tensile_surface_stress_averaged_over_directions_N_per_m": 0.3, "outer_atoms_move_out_from_slab_middle_A": {"Ca": -0.11}}, "structure": {"cell": {"a": 4.433, "b": 10.698, "c": 8.326}, "sites": [["Ca", "4c", 0, 0.0573, 0.25], ["Mg", "8f", 0, 0.3484, 0.0566], ["Ag", "4c", 0, 0.7699, 0.25]], "relaxed_in": "r²SCAN", "starting_structure": "a calculated one from the Open Quantum Materials Database", "slab": {"atoms": 24, "thickness_A": 16.0, "surface_cell": {"a": 4.43, "b": 8.33, "gamma": 90.0}}}, "ground_state": {"method": "r²SCAN", "program": "dft", "energy_above_hull_meV_per_atom": 0, "magnetic_order": "none"}, "run_times": {"this_property": ["The learned potential PET-OMat, first guess at the structure, which DFT may not use (8 atoms): 8 s on 4 vCPUs (Intel Xeon).", "The learned potential PET-OMat, screening and relaxations of candidate slabs, 3 runs (at most 112 atoms): from 40 s (1 face) to 2.2 min (13 faces) on 16 vCPUs, summing to 3.9 min.", "r²SCAN relaxation in a fixed cell, 3 runs (cell with vacuum, 4 steps): from 28 s (16 atoms, 81 k-points) to 1.7 min (40 atoms, 20 k-points) on 16 vCPUs (Intel Xeon), summing to 3.0 min.", "r²SCAN single point, 6 runs: from 16 s (8 atoms, 1,260 k-points) to 67 s (40 atoms, 42 k-points, cell with vacuum) on 16 vCPUs (Intel Xeon), summing to 2.9 min.", "Together these used 2.6 vCPU-hours.", "These runs were for 3 cuts of its faces together."]}}